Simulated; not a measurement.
{"formula": "Pt4SeS3", "space_group": "P-4m2", "property": "large polarons", "method": {"name": "r²SCAN, by Fröhlich's model and Feynman's solution of it, from the band masses, the Born charges and the vibrations at Γ", "program": "dft", "known_error": "In our tests on six simple semiconductors and halides, the electrons' coupling lay within 20% of the value that follows from measurements in five (listed by Devreese, arXiv:cond-mat/0004497) and was half of it in CuCl (whose measured phonon we took from memory), and holes, edges of d or f bands and compounds of Pb, Bi or Po weren't tested."}, "notes": ["Spin–orbit coupling is left out. Where an edge is made of the levels of Pt or Se, other than s levels, it can change that carrier's mass severalfold, and the other values change with the mass.", "Masses are in electron masses, at the polar phonons' energy from each band edge, and α is the Fröhlich coupling. The model leaves out short-range forces, which can trap a carrier whatever its α."], "caution": "Some of these results are doubtful; see the notes after them.", "values": {"electron_frohlich_coupling": 0.211, "electron_polaron_binding_meV": 3.1, "electron_polaron_mass_m_e": 1.0, "hole_frohlich_coupling": 0.225, "hole_polaron_binding_meV": 3.3, "hole_polaron_mass_m_e": 0.9, "mean_longitudinal_polar_phonon_meV": 14}, "structure": {"cell": {"a": 3.536, "c": 12.395}, "sites": [["Pt", "2g", 0, 0.5, 0.1331], ["Pt", "2g", 0, 0.5, 0.6221], ["Se", "1a", 0, 0, 0], ["S", "1d", 0, 0, 0.5], ["S", "2e", 0, 0, 0.2556]], "relaxed_in": "r²SCAN", "starting_structure": "a calculated one from the Materials Project"}, "ground_state": {"method": "r²SCAN", "program": "dft", "energy_above_hull_meV_per_atom": 14, "magnetic_order": "none"}, "notes_on_the_results": {"notes": ["ε∞ is 13.19 and ε₀ is 14.3, and 1/ε∞ − 1/ε₀, as a mean over directions, is 0.00666. The longitudinal polar modes that screen most lie at about 13 meV.", "Electrons, at M: the conductivity mass is 0.98, and α uses ⟨√m⟩² = 0.99. Summed over the polar modes, α is 0.21, and with a mean phonon of 14 meV the length √(ħ/2mω) is 16.4 Å. The polaron is bound by 3.1 meV, and its mass is 1.0.", "Holes, at M: the conductivity mass is 0.87, and α uses ⟨√m⟩² = 1.3, over 2 bands. Summed over the polar modes, α is 0.23, and with a mean phonon of 14 meV the length √(ħ/2mω) is 14.1 Å. The polaron is bound by 3.3 meV, and its mass is 0.90. By direction and band, the masses run from about 0.17 to 13 or more, so one mass stands for them only roughly.", "Each band within 0.12 eV of an edge is calculated out to 0.4 Å⁻¹ from it, and interpolated smoothly between the calculated directions. The conductivity mass is from the carriers' mean squared speed in those bands, by Boltzmann's weights. Their kT is set to two fifths of the phonons' energy, so that a parabolic band's current would be carried at that energy.", "For the coupling and the range of masses, a band is taken as a parabola in each direction, which understates α and the polaron's mass where it flattens further out. Where it doesn't reach the phonons' energy, the parabola is fitted where it comes nearest to that, and is rough. In the coupling, a split-off band counts by its Boltzmann factor at 300 K, or is left out if it's over 0.04 eV away and flat in some direction. A polaron's mass is the conductivity mass times the factor that Feynman's whole solution gives for the ellipsoid that best fits its band.", "With so narrow a calculated gap, ε∞ and a light band's mass can be far off, and the polarons' values with them.", "The remaining notes are on the crystal's structure and ground state.", "At its size, the gap in r²SCAN is typically 20 to 40% too narrow, by our tests, and can be under half the real one."]}, "run_times": {"this_property": ["r²SCAN DFPT Γ-point phonons, permittivity and Born charges with their ground state (8 atoms, 256 k-points, 1,280-point k-mesh for the density and further k-points of its own for the field's response): 2.9 min on 4 vCPUs (AMD EPYC 9R45).", "r²SCAN single point with band energies, 4 runs (8 atoms, 144 k-points): from 10 s (bands at 10 k-points) to 20 s (bands at 49 k-points) on 4 vCPUs, summing to 52 s.", "r²SCAN single point with band energies (8 atoms, 144 k-points, bands at 169 k-points): 82 s on 4 vCPUs (Intel Xeon).", "Together these used 21 vCPU-minutes."]}}